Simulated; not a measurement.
{"formula": "RbF", "space_group": "Fm-3m", "property": "the elastic constants, and the bulk, shear and Young's moduli, in a hybrid", "method": {"name": "small strains in a hybrid, starting from the crystal as relaxed in r²SCAN0", "program": "dft", "run_in": "r²SCAN0", "as_run": ["The DFT code strained the relaxed crystal in r²SCAN0. Its stresses are corrected for a coarse k-mesh by runs of r²SCAN."], "in_general": "The crystal is strained slightly along each independent direction, in the hybrid that relaxed it and its own magnetic order. Each cell's atoms are relaxed on a coarse k-mesh, and r²SCAN's change of stress on a fine one corrects for that, except in a magnetic or correlated insulator, or where a strain nearly closes r²SCAN's gap. The moduli are Hill's means at 0 K. The DFT code relaxes the crystal and each strained cell's atoms, and gives the stresses. Our own scripts combine them and fit the constants."}, "notes": ["The DFT code strained the relaxed crystal in r²SCAN0. Its stresses are corrected for a coarse k-mesh by runs of r²SCAN."], "structure": {"cell": {"a": 5.613}, "sites": [["Rb", "4a", 0, 0, 0], ["F", "4b", 0.5, 0.5, 0.5]], "relaxed_in": "r²SCAN0", "starting_structure": "a measured one from the Crystallography Open Database"}, "values": {"bulk_modulus_in_GPa": 31, "shear_modulus_in_GPa": 15, "Young's_modulus_in_GPa": 38}, "notes_on_the_results": {"notes": ["Elastic constants in GPa (atoms relaxed under strains of about 1%): C₁₁ = 66.4, C₁₂ = 13.7, C₄₄ = 9.6.", "A polycrystal, by Hill's mean: bulk modulus 31.3 GPa, shear modulus 14.6 GPa, Young's modulus 37.8 GPa, Poisson's ratio 0.30.", "Held at the hybrid's lattice and not its own, and with its atoms relaxed, r²SCAN gives a bulk modulus of 32.3 GPa and a shear modulus of 14.4 GPa."]}, "run_times": {"this_calculation": ["r²SCAN relaxation in a fixed cell for the elastic constants, 3 runs (2 atoms, 432 k-points, 1 step): 2 to 5 s each on 4 vCPUs (AMD EPYC), summing to 11 s.", "r²SCAN0 relaxation in a fixed cell for the elastic constants, 2 runs (2 atoms, 4×4×4 k-mesh, 1 step): 7 to 9 s each on 16 vCPUs (AMD EPYC).", "r²SCAN single point for the elastic constants, 4 runs (2 atoms): from 1 s (4×4×4 k-mesh) to 2 s (432 k-points) on 4 vCPUs (AMD EPYC), summing to 6 s.", "Together these used 5.4 vCPU-minutes."]}}